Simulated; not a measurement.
{"formula": "MgHgCd2S4", "space_group": "I-42m", "property": "refractive index and optical absorption", "method": {"name": "r²SCAN+rVV10 by independent particles, moved to HSE06's gap, without excitons, local fields, phonons or spin–orbit coupling", "program": "dft", "known_error": "In our tests on 54 crystals with direct gaps over 1.2 eV, it missed the refractive index measured below the gap by 3% on average, while Abbe numbers were about a quarter too high, and absorption near the edge was often only half the measured."}, "notes": ["The onsets share the error of HSE06's gap. In our tests on 150 semiconductors to which it gave 1 to 4 eV, HSE06 missed the measured gap by 0.3 eV on average, and was up to about 1 eV too narrow in ionic ones.", "The remaining notes are on the crystal's structure and ground state.", "The gap in r²SCAN+rVV10 is typically 20 to 30% too narrow, by our tests."], "structure": {"cell": {"a": 5.8, "c": 11.644}, "sites": [["Mg", "2a", 0, 0, 0], ["Hg", "2b", 0, 0, 0.5], ["Cd", "4d", 0, 0.5, 0.25], ["S", "8i", 0.2409, 0.2409, 0.1227]], "relaxed_in": "r²SCAN+rVV10", "starting_structure": "a calculated one from the Alexandria database"}, "values": {"refractive_index_at_long_wavelengths": 2.31, "electronic_permittivity": 5.33, "refractive_index_at_589_nm": 2.52, "birefringence_at_long_wavelengths": 0.008, "birefringence_at_589_nm": 0.001, "abbe_number": null, "onset_of_direct_absorption_at_1_per_μm_eV": 2.25, "onset_above_band_gap_eV": 0.03, "onset_of_direct_absorption_at_10_per_μm_eV": 3.32, "direct_absorption_at_589_nm_per_μm": 0, "efficiency_of_an_ideal_solar_cell_0.5_μm_thick_by_direct_absorption_percent": 17.2}, "ground_state": {"method": "r²SCAN+rVV10", "program": "dft", "energy_above_hull_meV_per_atom": 29, "magnetic_order": "none"}, "notes_on_the_results": {"notes": ["Every transition is moved up by 0.62 eV, which makes the least direct gap 2.21 eV, as in HSE06. That is also its band gap.", "The transition across r²SCAN+rVV10's least direct gap, at Γ, is allowed: its Kane energy 2|p|²/m is 7.6 eV, as a mean over polarisations (7.6 across c and 7.4 along c). That is summed over the 3 transitions within about 0.03 eV of the lowest.", "The polarisations' onsets lie close together: their spread, from where one reaches 1 per μm to where all do, is 0.03 eV.", "Up to 9 eV, the mean ε₂, smoothed, has peaks of 5.6 at 4.3 eV, 7.3 at 6.6 eV, 7.2 at 7.2 eV and 7.6 at 8.6 eV.", "The mean index rises by 0.1448 from 656 to 486 nm, for an Abbe number of 10.5, which doesn't count, since the crystal absorbs at or near those wavelengths.", "Sunlight (AM1.5G) offers 10.4 mA/cm² above the band gap of 2.21 eV, of which a film 500 nm thick on a mirror, with no reflection at its front, absorbs 9.8. With only the radiative loss of a perfect absorber with that gap, a film's efficiency would be 17.2%."]}, "run_times": {"this_property": ["HSE06 single point (8 atoms, 75 k-points): 35 s on 16 vCPUs (AMD EPYC).", "r²SCAN+rVV10 single point with independent-particle optics, 2 runs (8 atoms, 5×5×5 k-mesh): 16 s (1 k-point for the optics, 15 empty bands) and 63 s (37 empty bands) on 4 vCPUs (AMD EPYC).", "Together these used 15 vCPU-minutes."]}}